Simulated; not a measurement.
{"formula": "NbOBr2", "space_group": "C2", "property": "orbital make-up of the electronic states", "method": {"name": "r²SCAN+rVV10, with Löwdin's projections of the states", "program": "our DFT code", "known_error": "In our tests on 61 crystals, our DFT code and VASP agreed within 0.05 eV on a centre and 1 point on a share nine times in ten, but another choice of orbitals often changes a share by 10 to 60% of itself, and typically moves a centre by 0.1 eV, or by 0.3 for an early metal's d and 0.7 for a metal's p."}, "notes": ["Our DFT code projects the states on free atoms' orbitals, made orthogonal by Löwdin's method, and our own script averages over energy, so counts and shares are approximate.", "A shell's centre is the mean energy of the middle 80% of its filled states, over all its element's atoms, and its marks are the means around their 10% and 90% points. Its count includes its share of the bonds, so a formally empty shell has one too.", "What a shell has below the lowest energy that is counted, as in the 2s bands of N, O and F, is left out, so its count can be short.", "Energies are from the valence-band top, and states are counted down to −12 eV. A shell may have gaps between its marks, so its centre is a mean and needn't be a level. Weight in a distant band can pull a mark far out, and the centre too.", "The shares of the highest filled and the lowest empty state are means over any states that are degenerate with them. Those within 0.3 eV can differ, since a flatter band nearby can outweigh that state.", "The rest of the states lies in shells that aren't named, such as most elements' outer s, or in no orbital, as between the atoms. Most metals' empty p shells aren't projected on, so their neighbours' counts and shares take in part of that weight.", "These states are calculated without spin–orbit coupling, which would split Br 4p."], "caution": "The crystal's structure or ground state is in some doubt; see the notes after the results.", "structure": {"cell": {"a": 13.946, "b": 3.874, "c": 7.015, "beta": 105.41}, "sites": [["Nb", "4c", 0.0004, 0, 0.2858], ["O", "4c", 0.001, 0.5308, 0.2789], ["Br", "4c", 0.1323, 0.0418, 0.0688], ["Br", "4c", 0.1557, 0.0362, 0.584]], "relaxed_in": "r²SCAN+rVV10", "starting_structure": "a calculated one from the Materials Project"}, "values": {"filled_shells": {"Nb 4d": {"electrons_per_atom": 3.2, "centre_eV": -3.22, "lower_mark_eV": -5.6, "upper_mark_eV": -0.1}, "O 2p": {"electrons_per_atom": 4.7, "centre_eV": -4.02, "lower_mark_eV": -6.0, "upper_mark_eV": -2.2}, "Br 4p": {"electrons_per_atom": 5.2, "centre_eV": -2.99, "lower_mark_eV": -4.8, "upper_mark_eV": -1.7}}, "shares_within_0.3_eV_of_the_valence_band_top_percent": {"Nb 4d": 81, "Br 4p": 15, "the rest": 3}, "shares_within_0.3_eV_of_the_conduction_band_bottom_percent": {"Nb 4d": 81, "Br 4p": 12, "O 2p": 5, "the rest": 1}, "shares_of_the_highest_filled_state_percent": {"Nb 4d": 78, "Br 4p": 18, "the rest": 4}, "shares_of_the_lowest_empty_state_percent": {"Nb 4d": 81, "Br 4p": 14, "O 2p": 4, "the rest": 1}}, "ground_state": {"method": "r²SCAN+rVV10", "program": "our DFT code", "energy_above_hull_meV_per_atom": 0, "magnetic_order": "none"}, "notes_on_the_results": {"notes": ["The remaining notes are on the crystal's structure and ground state.", "At its size, the gap in r²SCAN+rVV10 is typically 20 to 40% too narrow, by our tests, and can be under half the real one."]}, "run_times": {"this_property": ["Our DFT code, r²SCAN+rVV10 single point with density of states (8 atoms, 196 k-points, 1,800-point k-mesh for the density of states): 38 s on 16 vCPUs (AMD EPYC)."]}}